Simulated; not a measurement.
{"formula": "PdGa", "space_group": "P2_13", "property": "relaxed structure and ground state", "method": {"name": "rev-vdW-DF2", "program": "VASP 6.6.1", "in_general": "The crystal is relaxed with density functional theory in VASP, a plane-wave PAW code, using rev-vdW-DF2, a nonlocal van der Waals functional, with spin. DFT starts from a learned potential's guess (PET-MAD or PET-OMat) where that lies near the starting structure, and from the starting structure too where the guess goes far. A few collinear magnetic orders are tried wherever a moment survives, and the relaxation keeps the starting symmetry unless such an order lowers it. All this is at 0 K, for perfectly ordered crystals, without zero-point energy, spin–orbit coupling or a Hubbard U. VASP gives the energies, forces and stresses, and our own optimiser moves the atoms and the cell, with the stress corrected for the finite cutoff."}, "values": {"volume_Å3_per_atom": 15.0, "density_g_per_cm3": 9.75, "formation_energy_eV_per_atom": -0.636, "band_gap_eV": 0.0, "magnetic_order": "none"}, "structure": {"cell": {"a": 4.932}, "sites": [["Pd", "4a", 0.3579, 0.3579, 0.3579], ["Ga", "4a", 0.6571, 0.6571, 0.6571]], "relaxed_in": "rev-vdW-DF2", "starting_structure": "a measured one from the Crystallography Open Database", "before_relaxation": {"space_group": "P2_13", "cell": {"a": 4.897}, "sites": [["Pd", "4a", 0.3576, 0.3576, 0.3576], ["Ga", "4a", 0.657, 0.657, 0.657]]}}, "measured": ["Measured at 295 K: a = 4.897 Å (Armbrüster et al., Zeitschrift für Kristallographie - New Crystal Structures 225, 617, 2010; COD 8103055). The relaxed volume is 2.2% larger. In the measured cell, the relaxed fractional coordinates put every atom within 0.01 Å of its measured place."], "notes_on_the_results": {"notes": ["Relaxed PdGa: space group P2_13, 8 atoms in the primitive cell, 15.00 Å³ per atom, 9.75 g/cm³", "Neighbours: Pd has 7 Ga (1 at 2.56, 3 at 2.59 and 3 at 2.73 Å) and 6 Pd at 3.03 Å. Ga has 7 Pd (1 at 2.56, 3 at 2.59 and 3 at 2.73 Å) and 6 Ga at 3.05 Å.", "Formation energy: −0.636 eV per atom, from fcc Pd (space group Fm-3m, ferromagnetic in rev-vdW-DF2, unlike the real metal) and α-Ga (space group Cmce).", "Magnetism: no moments. No lower state came from starting with parallel spins.", "Band gap (rev-vdW-DF2): none, so it is a metal. The density of states at the Fermi level, averaged over about 0.1 eV, is 0.32 per eV per atom."]}, "run_times": {"this_calculation": ["VASP, rev-vdW-DF2 single point, 4 runs (8 atoms): from 29 s (250 k-points, light settings) to 52 s (432 k-points) on 16 vCPUs, summing to 2.7 min.", "The learned potential PET-OMat, finite-difference Hessian to precondition DFT's relaxation (8 atoms): 9 s on 4 vCPUs (AMD EPYC).", "VASP, rev-vdW-DF2 relaxation (8 atoms, 250 k-points, 3 steps): 88 s on 16 vCPUs (AMD EPYC).", "VASP, rev-vdW-DF2 single point with band energies (8 atoms, 432 k-points, bands at 60 k-points): 60 s on 16 vCPUs (AMD EPYC).", "Together these used 83 vCPU-minutes."]}}